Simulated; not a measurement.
{"formula": "NaLi3Zr2S6", "space_group": "C2/m", "property": "refractive index and optical absorption", "method": {"name": "r²SCAN by independent particles, moved to HSE06's gap, without excitons, local fields, phonons or spin–orbit coupling", "program": "dft", "known_error": "In our tests on 54 crystals with direct gaps over 1.2 eV, it missed the refractive index measured below the gap by 3% on average, while Abbe numbers were about a quarter too high, and absorption near the edge was often only half the measured."}, "notes": ["The onsets share the error of HSE06's gap. In our tests on 150 semiconductors to which it gave 1 to 4 eV, HSE06 missed the measured gap by 0.3 eV on average, and was up to about 1 eV too narrow in ionic ones.", "The remaining notes are on the crystal's structure and ground state.", "The gap in r²SCAN is typically 20 to 30% too narrow, by our tests."], "structure": {"cell": {"a": 16.221, "b": 3.728, "c": 7.66, "beta": 102.41}, "sites": [["Na", "2a", 0, 0, 0], ["Li", "2c", 0, 0, 0.5], ["Li", "4i", 0.3392, 0, 0.1697], ["Zr", "4i", 0.3443, 0, 0.6728], ["S", "4i", 0.1707, 0, 0.5721], ["S", "4i", 0.1763, 0, 0.1089], ["S", "4i", 0.4954, 0, 0.7317]], "relaxed_in": "r²SCAN", "starting_structure": "a calculated one from the Alexandria database"}, "values": {"refractive_index_at_long_wavelengths": 2.51, "electronic_permittivity": 6.29, "refractive_index_at_589_nm": 2.75, "refractive_index_at_589_nm_by_polarisation": {"at 6° from c": 2.57, "nearly perpendicular to the bc plane": 2.78, "along b": 2.89}, "birefringence_at_long_wavelengths": 0.188, "birefringence_at_589_nm": 0.318, "abbe_number": null, "onset_of_direct_absorption_at_1_per_μm_eV": 2.4, "onset_above_band_gap_eV": 0.32, "onset_of_direct_absorption_at_10_per_μm_eV": 3.08, "direct_absorption_at_589_nm_per_μm": 0, "efficiency_of_an_ideal_solar_cell_0.5_μm_thick_by_direct_absorption_percent": 13.1}, "ground_state": {"method": "r²SCAN", "program": "dft", "energy_above_hull_meV_per_atom": 42, "magnetic_order": "none"}, "notes_on_the_results": {"notes": ["Every transition is moved up by 0.52 eV, which makes the least direct gap 2.20 eV, as in HSE06. The band gap in HSE06 is 2.08 eV, and without phonons nothing is absorbed between the two.", "The transition across r²SCAN's least direct gap, at Γ, is forbidden or nearly so: its Kane energy 2|p|²/m is under 0.01 eV. The first transition at that point whose mean Kane energy is 1 eV or more lies 0.97 eV higher.", "Some polarisation reaches 1 per μm at 2.32 eV, and at 2.65 eV all of them do, a spread of 0.33 eV. The first polarisation lies along b and the last at 32° from a, 90° apart.", "Up to 9 eV, the mean ε₂, smoothed by 0.1 eV, has peaks of 10 at 4.1 eV and 9.5 at 6.3 eV.", "The mean index rises by 0.2887 from 656 to 486 nm, for an Abbe number of 6.1, which doesn't count, since the crystal absorbs at or near those wavelengths.", "Sunlight (AM1.5G) offers 12.9 mA/cm² above the band gap of 2.08 eV, of which a film 500 nm thick on a mirror, with no reflection at its front, absorbs 8.1 by direct transitions. With only the radiative loss of a perfect absorber with that gap, a film's efficiency would be 13.1%."]}, "run_times": {"this_property": ["HSE06 single point with band energies (12 atoms, 36 k-points, bands at 4 k-points): 22 s on 16 vCPUs (Intel Xeon).", "r²SCAN single point with independent-particle optics (12 atoms, 80 k-points, 94 bands, k·p interpolation between the k-points): 88 s on 4 vCPUs (Intel Xeon).", "r²SCAN single point with independent-particle optics (12 atoms, 80 k-points, 1 k-point for the optics, 30 empty bands): 31 s on 4 vCPUs (Intel Xeon).", "Together these used 14 vCPU-minutes."]}}